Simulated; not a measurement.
{"material": "amorphous Al₇₇Si₁₇Ca₆ oxide", "family": "silicate glasses and oxynitrides", "design": {"base": "Al", "second": "Si", "second_percent": 17, "third": "Ca", "third_percent": 6, "fourth": null, "fourth_percent": 0, "nitrogen": 0}, "nominal_atomic_percent": {"Al": 30.14, "Ca": 2.35, "O": 60.86, "Si": 6.65}, "method": "One cell of this glass, which learned potentials quenched from the melt and DFT then relaxed. One cell's values scatter about the glass's. Springs kept the hot anions from pairing. So fast a quench leaves more disorder than a real glass has, and the composition may really crystallise or unmix. VASP then calculated the cells in r²SCAN+rVV10 at one k-point, without spin. A cell counts as relaxed if no force is over 0.15 eV/Å. A learned potential proposes how the ions follow a strain or a field, and directions in which it slides are pinned. That can leave one cell's modulus a fifth too high. The moduli are Voigt's averages, an upper bound. Neighbours are counted within 1.32 times the cation's usual distance to its three nearest anions, and their means are over the cations. The mean bond length averages each kind of bond's median. The formation energy is from the elements' crystals and molecules, whose runs had their own cutoff and k-meshes, with no correction. The electrons' responses are plain r²SCAN's. The spectrum is of independent electrons on a finer mesh, with the empty bands raised by HSE06's shift. Tauc's line is fitted where α is 30,000 to 200,000 per cm, and no gap is given where it ends well below the cells' lowest transitions. The index is at 633 nm, from ε∞ in a finite field, with that spectrum's dispersion.", "check_against_measurements": {"summary": "Against measurements on dense films and bulk glasses of oxides and oxynitrides, this method's mean error, and its root-mean-square error in a change, were: density 1% low and 5% (45 cases); Young's modulus 18% low and 21% (29 cases); index 1% high and 3% (34 cases); dielectric constant κ 3% low and 37% (76 cases); Tauc gap 13% low and 23% (31 cases, and 1 with no value). Over amorphous materials of all sorts, they were 1% high and 2% for 50 bond lengths, and 1% high and 13% for 53 coordination numbers. No formation energy or thermal conductivity was compared.", "properties": {"density": {"bar": "met", "least_change_taken_as_resolved": "12%"}, "Young's modulus": {"bar": "missed, with an error in a change of 21% (23% among films), against a bar of 11% and 64% for predicting no change", "least_change_taken_as_resolved": "26%"}, "refractive index": {"bar": "missed, with an error in a change of 4.1% among films, against a bar of 3.5% and 19% for predicting no change", "least_change_taken_as_resolved": "7%"}, "dielectric constant κ": {"bar": "missed, with an error in a change of 37% (45% among films), against a bar of 15% and 90% for predicting no change", "least_change_taken_as_resolved": "57%"}, "Tauc gap": {"bar": "missed, with an error in a change of 23%, against a bar of 9% and 39% for predicting no change", "least_change_taken_as_resolved": "26%"}, "mean bond length": {"bar": "missed, with an error in a change of 2.7% among films, against a bar of 2% and 22% for predicting no change", "least_change_taken_as_resolved": "4%"}, "mean coordination number": {"bar": "missed, with an error in a change of 13% (15% among films), against a bar of 10% and 69% for predicting no change", "least_change_taken_as_resolved": "17%"}}}, "atoms_in_the_cell": {"Al": 30, "Ca": 2, "O": 61, "Si": 7}, "density_g_per_cm3": 2.962, "youngs_modulus_gpa": 139.455, "mean_coordination": 4.59, "mean_bond_length_angstrom": 1.825, "formation_energy_ev_per_atom": -3.177, "static_dielectric_constant": 7.368, "refractive_index": 1.637, "tauc_gap_ev": 5.685, "bulk_modulus_gpa": 99.007, "shear_modulus_gpa": 55.11, "electronic_dielectric_constant": 2.643, "hse06_gap_between_levels_at_gamma_ev": 5.457, "failures": [], "structure_from_the_learned_potential": {"cubic_cell_side_angstrom": 10.507, "positions_angstrom": {"Al": [[10.337, 3.469, 8.993], [0.941, 2.323, 3.276], [5.287, 6.734, 1.788], [3.534, 7.821, 0.106], [8.224, 1.145, 4.92], [0.598, 5.024, 6.13], [4.929, 9.298, 8.052], [2.357, 0.843, 5.627], [7.348, 9.325, 10.384], [5.449, 2.565, 1.199], [5.851, 7.037, 9.2], [2.205, 0.638, 8.94], [7.71, 6.535, 3.696], [3.585, 4.135, 2.958], [8.669, 2.091, 1.863], [10.215, 7.712, 2.359], [5.289, 1.135, 9.367], [5.31, 1.673, 4.177], [4.262, 9.69, 4.563], [4.841, 4.515, 9.881], [5.15, 10.013, 1.863], [5.708, 7.698, 5.973], [7.627, 9.833, 3.21], [0.9, 8.242, 10.074], [2.064, 9.948, 2.074], [2.263, 3.273, 0.543], [3.743, 4.818, 6.693], [8.816, 8.4, 5.368], [0.205, 1.952, 6.749], [2.069, 5.604, 8.887]], "Ca": [[7.769, 10.332, 7.525], [8.547, 6.1, 0.435]], "O": [[10.019, 6.368, 6.223], [7.28, 7.326, 5.186], [7.149, 2.77, 1.543], [2.236, 7.049, 4.737], [4.84, 6.201, 0.154], [7.879, 9.901, 5.055], [7.028, 9.703, 1.558], [4.833, 2.826, 2.972], [5.012, 0.879, 0.755], [10.05, 8.002, 0.677], [6.219, 1.504, 7.743], [2.234, 1.821, 10.174], [6.368, 5.246, 9.072], [2.023, 3.425, 2.354], [6.209, 7.85, 7.66], [4.559, 6.294, 6.029], [2.439, 9.618, 5.14], [8.538, 6.123, 8.275], [8.919, 8.48, 7.155], [4.859, 3.472, 6.561], [1.085, 1.92, 5.029], [0.746, 10.091, 9.458], [2.14, 6.809, 10.184], [8.423, 5.012, 4.094], [4.698, 7.876, 4.271], [7.164, 7.633, 10.205], [8.693, 10.138, 9.6], [8.717, 8.15, 3.313], [9.725, 1.428, 0.648], [5.49, 2.852, 9.857], [1.151, 0.803, 2.522], [9.858, 3.177, 2.741], [6.888, 6.335, 2.217], [2.291, 9.081, 0.54], [7.464, 3.798, 7.148], [3.937, 3.897, 0.9], [4.09, 5.919, 2.853], [1.715, 1.066, 7.256], [1.187, 4.263, 9.845], [10.078, 5.929, 2.373], [1.18, 8.538, 2.938], [6.171, 10.029, 9.239], [3.88, 0.216, 8.604], [9.173, 1.343, 6.291], [0.028, 8.713, 5.185], [3.622, 10.035, 2.848], [0.53, 4.501, 4.484], [4.249, 8.021, 9.041], [0.365, 7.269, 8.61], [2.027, 5.392, 7.065], [6.709, 2.111, 5.231], [4.99, 9.38, 6.241], [8.507, 0.92, 3.206], [3.979, 1.054, 5.08], [3.349, 4.72, 4.712], [5.862, 0.024, 3.571], [4.759, 8.344, 1.326], [8.763, 4.044, 9.537], [3.709, 4.884, 8.603], [0.084, 3.683, 7.222], [10.164, 1.738, 8.681]], "Si": [[1.448, 8.449, 4.591], [9.63, 7.117, 7.595], [3.754, 6.413, 4.494], [9.842, 4.698, 3.443], [9.965, 0.577, 9.832], [7.765, 4.716, 8.426], [6.256, 2.76, 6.757]]}}, "structure_relaxed_by_dft": {"cubic_cell_side_angstrom": 10.495, "positions_angstrom": {"Al": [[10.326, 3.454, 8.992], [0.934, 2.325, 3.272], [5.291, 6.729, 1.78], [3.53, 7.813, 0.113], [8.209, 1.153, 4.912], [0.595, 5.011, 6.124], [4.931, 9.287, 8.04], [2.354, 0.843, 5.621], [7.34, 9.31, 10.377], [5.438, 2.568, 1.193], [5.838, 7.024, 9.189], [2.21, 0.638, 8.928], [7.7, 6.516, 3.697], [3.58, 4.132, 2.949], [8.656, 2.094, 1.855], [10.201, 7.713, 2.359], [5.289, 1.131, 9.356], [5.3, 1.673, 4.169], [4.261, 9.683, 4.559], [4.834, 4.51, 9.866], [5.144, 10.005, 1.867], [5.703, 7.689, 5.963], [7.622, 9.819, 3.208], [0.908, 8.232, 10.065], [2.06, 9.942, 2.074], [2.256, 3.275, 0.544], [3.735, 4.818, 6.687], [8.802, 8.397, 5.363], [0.203, 1.944, 6.745], [2.06, 5.606, 8.874]], "Ca": [[7.777, 10.331, 7.524], [8.548, 6.11, 0.421]], "O": [[9.998, 6.35, 6.214], [7.277, 7.317, 5.185], [7.137, 2.785, 1.539], [2.235, 7.039, 4.713], [4.836, 6.193, 0.153], [7.869, 9.896, 5.05], [7.022, 9.689, 1.561], [4.823, 2.82, 2.963], [5.014, 0.878, 0.752], [10.041, 8.002, 0.676], [6.22, 1.502, 7.739], [2.217, 1.824, 10.158], [6.361, 5.236, 9.065], [2.018, 3.424, 2.35], [6.2, 7.832, 7.652], [4.554, 6.288, 6.018], [2.439, 9.608, 5.14], [8.541, 6.113, 8.285], [8.91, 8.474, 7.151], [4.844, 3.467, 6.566], [1.082, 1.919, 5.024], [0.754, 10.072, 9.439], [2.139, 6.803, 10.179], [8.4, 4.985, 4.095], [4.707, 7.87, 4.264], [7.153, 7.621, 10.192], [8.691, 10.11, 9.599], [8.703, 8.147, 3.311], [9.71, 1.43, 0.643], [5.482, 2.85, 9.839], [1.143, 0.804, 2.517], [9.846, 3.177, 2.72], [6.892, 6.328, 2.208], [2.292, 9.075, 0.545], [7.454, 3.804, 7.129], [3.933, 3.891, 0.897], [4.099, 5.907, 2.845], [1.713, 1.058, 7.248], [1.182, 4.264, 9.839], [10.06, 5.933, 2.385], [1.174, 8.542, 2.934], [6.169, 10.017, 9.231], [3.882, 0.218, 8.593], [9.159, 1.345, 6.282], [0.024, 8.691, 5.184], [3.617, 10.02, 2.847], [0.526, 4.482, 4.48], [4.243, 8.019, 9.037], [0.375, 7.261, 8.599], [2.021, 5.397, 7.054], [6.693, 2.11, 5.225], [4.988, 9.37, 6.233], [8.489, 0.926, 3.198], [3.976, 1.054, 5.076], [3.347, 4.707, 4.706], [5.855, 0.023, 3.569], [4.761, 8.338, 1.323], [8.75, 4.022, 9.533], [3.705, 4.896, 8.592], [0.09, 3.675, 7.222], [10.149, 1.725, 8.663]], "Si": [[1.447, 8.441, 4.586], [9.621, 7.107, 7.586], [3.754, 6.403, 4.483], [9.824, 4.686, 3.439], [9.962, 0.568, 9.819], [7.759, 4.705, 8.421], [6.246, 2.759, 6.748]]}}, "run_times": ["melt and quench on the learned potential PET-MAD-S 1.6 (with VASP's single points, to correct its pressure), 6 runs (99 to 100 atoms): 7,233 to 8,158 s each on 4 vCPUs (AMD EPYC).", "r²SCAN+rVV10 relaxation in VASP, 6 runs (99 to 100 atoms): 176 to 675 s each on 16 vCPUs (AMD EPYC, Intel Xeon).", "r²SCAN response to a field in VASP, 4 runs (99 to 100 atoms): 868 to 955 s each on 16 vCPUs (AMD EPYC).", "r²SCAN+rVV10 force constants in VASP, 4 runs (99 to 100 atoms): 381 to 632 s each on 16 vCPUs (AMD EPYC, Intel Xeon).", "r²SCAN+rVV10 elastic constants in VASP, 6 runs (99 to 100 atoms): 723 to 1,073 s each on 16 vCPUs (AMD EPYC).", "HSE06 levels in VASP, 4 runs (99 to 100 atoms): 117 to 169 s each on 16 vCPUs (AMD EPYC, Intel Xeon).", "r²SCAN optical spectrum in VASP, 4 runs (99 to 100 atoms): 344 to 598 s each on 16 vCPUs (AMD EPYC, Intel Xeon)."]}